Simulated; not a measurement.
{"pair": "Ca–Se", "atomic_numbers": [20, 34], "series": ["Short-range repulsion between Ca and another atom", "Short-range repulsion between Se and another atom"], "about": "The energy of two neutral atoms as they're pushed together, over that of the separate atoms in the same method. It sets how an ion scatters and slows in plasma etching, sputtering and implantation. Each value is that of the lowest electronic state found with the nuclei at rest. A real collision can be too fast to stay in that state, and can eject electrons, and in a solid the neighbours change the last few eV.", "method": "All-electron calculations in PySCF, spin-unrestricted, with scalar relativity (spin-free X2C), Gaussian nuclei, density fitting and no spin–orbit coupling. The basis is Dyall's uncontracted all-electron triple-zeta one, to which we added even-tempered diffuse functions, and d and f functions in its gaps. It has no counterpoise correction. Of the functionals, r²SCAN is the main one, and only ωB97M-V has a term for dispersion.", "search": "At each distance r²SCAN searched the spins and the numbers of filled σ, π, δ and φ orbitals, in the like double-zeta basis, with real orbitals and the symmetry C2v. It moved one electron at a time, tried the neighbouring distances' configurations and orbitals, and tried opposite spins on the two atoms. The other methods ranked up to twelve of its configurations within 2 eV of its lowest, in that basis. Its own lowest few and each of theirs were then run in the triple-zeta basis, where each method gives its lowest. They all start from r²SCAN's orbitals, so they can miss a state that it puts higher or lacks, as where Hartree–Fock would part the two spins further, or slide into another of the same symmetry. No solution's stability was tested, so one may be a saddle point, and too high. For each free atom, up to eight within 2 eV were run in every method. A d-block atom was also run from every high-spin filling of its s and d orbitals, and of their hybrids. Under about 100 eV, Hartree–Fock then made a like search of its own for the pair, and gives the lower of its two results. MP2 and CCSD(T) weren't run on that search's states.", "correlated_methods": "CCSD(T) is unrestricted MP2 in the triple-zeta basis, plus the difference between CCSD(T) and MP2 in the double-zeta one, without its highest empty orbitals. For the pair it's the lowest over the configurations that are lowest in r²SCAN, ωB97M-V or MP2. A run with an amplitude over 0.6 has broken down, and isn't counted, for the pair or for an atom. CCSD(T) also needs the same Hartree–Fock determinant in both bases. So under 100 eV it isn't given where a jump in the difference between their MP2 correlation energies suggests otherwise, as at about 0.2% of points. MP2 and CCSD(T) correlate the outer 26 of the 54 electrons, and are given only at distances where a gap still lies between those and the rest. In MP2 tests of four heavy pairs that freeze shallow shells, that raised the repulsion by up to 4% at 20 to 110 eV, and by up to 16% at a few eV.", "formulas": "ZBL, Kr–C and Molière aren't calculations of this pair. They're the general screened Coulomb formulas that simulators of sputtering and implantation use, with the last two on Firsov's screening length, as in SDTrimSP's manual (Mutzke et al., report IPP 2019-02).", "numerical_checks": "A sample of 89 pairs was searched again, about twice as widely. Atoms with open d shells are the hardest to search, and there is one such atom in 39 of those pairs, and two in 14. Of the sample's 1845 distances, the second search was over 0.05 eV lower at 5 (at worst by 0.08 eV, for Mg–La at 2.2 Å, or 4% of its energy of 2.11 eV), and the first at 4 (at worst by 0.12 eV, for Br–Zr at 2 Å, or 7.1% of its energy of -1.67 eV). At 24 test geometries of 12 pairs, a much finer grid, exact integrals on the same density, and dropping fewer nearly dependent functions each moved r²SCAN's repulsion by at most 0.004 eV, and at most 0.7%.", "lab_check": "This sort of pair hasn't been checked against measurements, which we have only for pairs of noble gases. Pairs of noble gases missed our check against 26 curves of 14 pairs, which were fitted to the scattering of fast beams between 1954 and 1974, and mostly come from one review (Leonas, Sov. Phys. Usp. 15, 266 (1973)). At the middles of those curves, from 0.4 to 78 eV, r²SCAN's closest approach is off by a mean 5.4% (the mark was 5%, the signed mean is +3.7% and the worst 13%), CCSD(T)'s by 5.4% and the ZBL formula's by 9.7%. In its changes between pairs, of a mean 0.61 Å, r²SCAN is off by 21% (the mark was a third), with the right sign in 219 of the 222 over 0.1 Å.", "doubts": ["Some of these results are doubtful; see the notes after them."], "free_atoms_in_r²SCAN": {"Ca": {"spin": 0, "highest_filled_level_eV": -3.83}, "Se": {"spin": 2, "highest_filled_level_eV": -5.98}}, "energies_eV": [{"distance_Å": 0.25, "r²SCAN": 7494.1, "LDA": 7476.2, "PBE0": 7491.3, "ωB97M-V": 7495.9, "Hartree–Fock": 7505.9, "ZBL": 7479.1, "Kr–C": 7521.8, "Molière": 7462.7}, {"distance_Å": 0.3, "r²SCAN": 4872.7, "LDA": 4857.7, "PBE0": 4870.6, "ωB97M-V": 4874.5, "Hartree–Fock": 4883.0, "ZBL": 4881.2, "Kr–C": 4958.6, "Molière": 5072.3}, {"distance_Å": 0.35, "r²SCAN": 3355.6, "LDA": 3342.6, "PBE0": 3354.0, "ωB97M-V": 3357.4, "Hartree–Fock": 3365.4, "ZBL": 3322.9, "Kr–C": 3402.5, "Molière": 3609.1}, {"distance_Å": 0.4, "r²SCAN": 2412.9, "LDA": 2401.1, "PBE0": 2411.8, "ωB97M-V": 2414.8, "Hartree–Fock": 2424.2, "MP2": 2419.0, "CCSD(T)": 2420.1, "ZBL": 2337.8, "Kr–C": 2406.7, "Molière": 2653.1}, {"distance_Å": 0.45, "r²SCAN": 1728.3, "LDA": 1719.3, "PBE0": 1727.6, "ωB97M-V": 1730.1, "Hartree–Fock": 1736.1, "MP2": 1732.0, "CCSD(T)": 1732.8, "ZBL": 1689.0, "Kr–C": 1744.2, "Molière": 1997.2}, {"distance_Å": 0.5, "r²SCAN": 1240.7, "LDA": 1233.5, "PBE0": 1240.4, "ωB97M-V": 1242.6, "Hartree–Fock": 1247.2, "MP2": 1243.2, "CCSD(T)": 1243.9, "ZBL": 1247.2, "Kr–C": 1289.7, "Molière": 1530.2}, {"distance_Å": 0.6, "r²SCAN": 692.0, "LDA": 686.8, "PBE0": 692.3, "ωB97M-V": 694.0, "Hartree–Fock": 698.1, "MP2": 693.8, "CCSD(T)": 694.6, "ZBL": 715.9, "Kr–C": 740.2, "Molière": 932.4}, {"distance_Å": 0.7, "r²SCAN": 423.9, "LDA": 419.7, "PBE0": 424.4, "ωB97M-V": 425.9, "Hartree–Fock": 430.3, "MP2": 425.5, "CCSD(T)": 426.4, "ZBL": 432.9, "Kr–C": 447.0, "Molière": 587.9}, {"distance_Å": 0.8, "r²SCAN": 274.2, "LDA": 270.5, "PBE0": 274.7, "ωB97M-V": 276.1, "Hartree–Fock": 281.2, "MP2": 275.7, "CCSD(T)": 276.8, "ZBL": 272.1, "Kr–C": 280.6, "Molière": 379.2}, {"distance_Å": 0.9, "r²SCAN": 180.7, "LDA": 177.4, "PBE0": 181.3, "ωB97M-V": 182.5, "Hartree–Fock": 187.9, "MP2": 182.1, "CCSD(T)": 183.2, "ZBL": 176.2, "Kr–C": 181.5, "Molière": 248.8}, {"distance_Å": 1.0, "r²SCAN": 119.1, "LDA": 116.1, "PBE0": 119.6, "ωB97M-V": 120.7, "Hartree–Fock": 125.7, "MP2": 120.3, "CCSD(T)": 121.4, "ZBL": 116.9, "Kr–C": 120.1, "Molière": 165.3}, {"distance_Å": 1.1, "r²SCAN": 77.96, "LDA": 75.62, "PBE0": 78.63, "ωB97M-V": 79.68, "Hartree–Fock": 83.8, "MP2": 79.34, "CCSD(T)": 80.2, "ZBL": 79.15, "Kr–C": 80.87, "Molière": 111.0}, {"distance_Å": 1.2, "r²SCAN": 51.49, "LDA": 49.28, "PBE0": 52.15, "ωB97M-V": 52.77, "Hartree–Fock": 56.82, "MP2": 52.4, "CCSD(T)": 53.18, "ZBL": 54.56, "Kr–C": 55.22, "Molière": 75.1}, {"distance_Å": 1.3, "r²SCAN": 34.59, "LDA": 32.32, "PBE0": 34.92, "ωB97M-V": 35.4, "Hartree–Fock": 39.21, "MP2": 35.53, "CCSD(T)": 35.9, "ZBL": 38.23, "Kr–C": 38.13, "Molière": 51.19}, {"distance_Å": 1.4, "r²SCAN": 23.07, "LDA": 21.44, "PBE0": 23.55, "ωB97M-V": 24.31, "Hartree–Fock": 27.26, "MP2": 24.29, "CCSD(T)": 24.79, "ZBL": 27.18, "Kr–C": 26.56, "Molière": 35.1}, {"distance_Å": 1.5, "r²SCAN": 15.24, "LDA": 13.82, "PBE0": 15.71, "ωB97M-V": 16.42, "Hartree–Fock": 19.15, "MP2": 16.4, "CCSD(T)": 16.87, "ZBL": 19.59, "Kr–C": 18.63, "Molière": 24.19}, {"distance_Å": 1.6, "r²SCAN": 9.42, "LDA": 8.078, "PBE0": 9.917, "ωB97M-V": 10.48, "Hartree–Fock": 13.39, "MP2": 10.34, "CCSD(T)": 10.96, "ZBL": 14.3, "Kr–C": 13.14, "Molière": 16.75}, {"distance_Å": 1.8, "r²SCAN": 1.979, "LDA": 0.935, "PBE0": 2.443, "ωB97M-V": 2.938, "Hartree–Fock": 5.723, "MP2": 2.88, "CCSD(T)": 3.38, "ZBL": 7.876, "Kr–C": 6.635, "Molière": 8.119}, {"distance_Å": 2.0, "r²SCAN": -1.713, "LDA": -2.531, "PBE0": -1.266, "ωB97M-V": -0.837, "Hartree–Fock": 1.485, "MP2": -0.843, "CCSD(T)": -0.463, "ZBL": 4.511, "Kr–C": 3.398, "Molière": 3.985}, {"distance_Å": 2.2, "r²SCAN": -3.299, "LDA": -3.96, "PBE0": -2.857, "ωB97M-V": -2.467, "Hartree–Fock": -0.479, "MP2": -2.47, "CCSD(T)": -2.178, "ZBL": 2.667, "Kr–C": 1.76, "Molière": 1.975}], "closest_approach": {"about": "The turning point of a head-on collision with that energy in the centre-of-mass frame, by interpolating each method's energies.", "values": [{"energy_eV": 1, "distance_Å": {"r²SCAN": 1.841, "LDA": 1.797, "PBE0": 1.861, "ωB97M-V": 1.883, "Hartree–Fock": 2.034, "MP2": 1.882, "CCSD(T)": 1.905, "ZBL": 2.601, "Kr–C": 2.374, "Molière": 2.396}, "formulas'_errors_in_%_of_r²SCAN's_distance": {"ZBL": 41.3, "Kr–C": 29.0, "Molière": 30.2}, "of_the_methods_but_Hartree–Fock": {"spread_in_%_of_r²SCAN's_distance": 5.8, "against_ZBL": "all stop the atoms closer together"}}, {"energy_eV": 3, "distance_Å": {"r²SCAN": 1.763, "LDA": 1.726, "PBE0": 1.779, "ωB97M-V": 1.798, "Hartree–Fock": 1.913, "MP2": 1.795, "CCSD(T)": 1.815, "ZBL": 2.154, "Kr–C": 2.038, "Molière": 2.081}, "formulas'_errors_in_%_of_r²SCAN's_distance": {"ZBL": 22.2, "Kr–C": 15.6, "Molière": 18.0}, "of_the_methods_but_Hartree–Fock": {"spread_in_%_of_r²SCAN's_distance": 5.0, "against_ZBL": "all stop the atoms closer together"}}, {"energy_eV": 10, "distance_Å": {"r²SCAN": 1.589, "LDA": 1.563, "PBE0": 1.598, "ωB97M-V": 1.61, "Hartree–Fock": 1.675, "MP2": 1.607, "CCSD(T)": 1.619, "ZBL": 1.718, "Kr–C": 1.679, "Molière": 1.742}, "formulas'_errors_in_%_of_r²SCAN's_distance": {"ZBL": 8.2, "Kr–C": 5.7, "Molière": 9.7}, "of_the_methods_but_Hartree–Fock": {"spread_in_%_of_r²SCAN's_distance": 3.5, "against_ZBL": "all stop the atoms closer together"}}, {"energy_eV": 30, "distance_Å": {"r²SCAN": 1.335, "LDA": 1.318, "PBE0": 1.339, "ωB97M-V": 1.344, "Hartree–Fock": 1.373, "MP2": 1.344, "CCSD(T)": 1.348, "ZBL": 1.371, "Kr–C": 1.366, "Molière": 1.442}, "formulas'_errors_in_%_of_r²SCAN's_distance": {"ZBL": 2.6, "Kr–C": 2.3, "Molière": 8.0}, "of_the_methods_but_Hartree–Fock": {"spread_in_%_of_r²SCAN's_distance": 2.3, "against_ZBL": "all stop the atoms closer together"}}, {"energy_eV": 100, "distance_Å": {"r²SCAN": 1.041, "LDA": 1.035, "PBE0": 1.043, "ωB97M-V": 1.045, "Hartree–Fock": 1.056, "MP2": 1.044, "CCSD(T)": 1.047, "ZBL": 1.039, "Kr–C": 1.046, "Molière": 1.126}, "formulas'_errors_in_%_of_r²SCAN's_distance": {"ZBL": -0.2, "Kr–C": 0.4, "Molière": 8.2}, "of_the_methods_but_Hartree–Fock": {"spread_in_%_of_r²SCAN's_distance": 1.1, "against_ZBL": "they disagree on the sign"}}, {"energy_eV": 300, "distance_Å": {"r²SCAN": 0.779, "LDA": 0.776, "PBE0": 0.779, "ωB97M-V": 0.78, "Hartree–Fock": 0.784, "MP2": 0.78, "CCSD(T)": 0.781, "ZBL": 0.778, "Kr–C": 0.785, "Molière": 0.855}, "formulas'_errors_in_%_of_r²SCAN's_distance": {"ZBL": -0.1, "Kr–C": 0.8, "Molière": 9.8}, "of_the_methods_but_Hartree–Fock": {"spread_in_%_of_r²SCAN's_distance": 0.6, "against_ZBL": "they disagree on the sign"}}, {"energy_eV": 1000, "distance_Å": {"r²SCAN": 0.535, "LDA": 0.534, "PBE0": 0.535, "ωB97M-V": 0.535, "Hartree–Fock": 0.536, "MP2": 0.535, "CCSD(T)": 0.535, "ZBL": 0.538, "Kr–C": 0.545, "Molière": 0.585}, "formulas'_errors_in_%_of_r²SCAN's_distance": {"ZBL": 0.7, "Kr–C": 1.8, "Molière": 9.4}, "of_the_methods_but_Hartree–Fock": {"spread_in_%_of_r²SCAN's_distance": 0.3, "against_ZBL": "all stop the atoms closer together"}}, {"energy_eV": 3000, "distance_Å": {"r²SCAN": 0.3666, "LDA": 0.3659, "PBE0": 0.3665, "ωB97M-V": 0.3667, "Hartree–Fock": 0.3671, "ZBL": 0.3641, "Kr–C": 0.3677, "Molière": 0.3795}, "formulas'_errors_in_%_of_r²SCAN's_distance": {"ZBL": -0.7, "Kr–C": 0.3, "Molière": 3.5}, "of_the_methods_but_Hartree–Fock": {"spread_in_%_of_r²SCAN's_distance": 0.2, "against_ZBL": "all stop the atoms farther apart"}}]}, "momentum_transfer_cross_section": {"about": "The classical scattering integral of 1 − cos θ over the impact area, at that energy in the centre-of-mass frame, by our own quadrature. A calculated curve counts only where it's positive, so the pair's attraction is left out. The nuclear stopping is the energy that the moving atom loses to one at rest, integrated over the impact area, and so is that area times half its loss in a head-on collision. It's for the elements' mean masses, and leaves out electronic stopping.", "values": [{"energy_eV": 100, "area_Å²": {"r²SCAN": 4.03, "LDA": 3.97, "PBE0": 4.04, "ωB97M-V": 4.06, "Hartree–Fock": 4.17, "MP2": 4.06, "CCSD(T)": 4.07, "ZBL": 4.03, "Kr–C": 4.07, "Molière": 4.66}, "formulas'_errors_in_%_of_r²SCAN's_area": {"ZBL": -0.1, "Kr–C": 1.0, "Molière": 15.5}, "nuclear_stopping": {"Ca on Se": {"energy_in_the_laboratory_eV": 151, "eV_Å²": {"r²SCAN": 271.0, "ZBL": 271.0}}, "Se on Ca": {"energy_in_the_laboratory_eV": 297, "eV_Å²": {"r²SCAN": 535.0, "ZBL": 534.0}}}}, {"energy_eV": 300, "area_Å²": {"r²SCAN": 2.37, "LDA": 2.35, "PBE0": 2.38, "ωB97M-V": 2.39, "Hartree–Fock": 2.42, "MP2": 2.38, "CCSD(T)": 2.39, "ZBL": 2.33, "Kr–C": 2.37, "Molière": 2.8}, "formulas'_errors_in_%_of_r²SCAN's_area": {"ZBL": -1.9, "Kr–C": -0.1, "Molière": 17.9}, "nuclear_stopping": {"Ca on Se": {"energy_in_the_laboratory_eV": 452, "eV_Å²": {"r²SCAN": 480.0, "ZBL": 471.0}}, "Se on Ca": {"energy_in_the_laboratory_eV": 891, "eV_Å²": {"r²SCAN": 945.0, "ZBL": 928.0}}}}, {"energy_eV": 1000, "area_Å²": {"r²SCAN": 1.15, "LDA": 1.15, "PBE0": 1.15, "ωB97M-V": 1.16, "Hartree–Fock": 1.16, "MP2": 1.15, "CCSD(T)": 1.16, "ZBL": 1.17, "Kr–C": 1.19, "Molière": 1.4}, "formulas'_errors_in_%_of_r²SCAN's_area": {"ZBL": 1.1, "Kr–C": 3.3, "Molière": 21.7}, "nuclear_stopping": {"Ca on Se": {"energy_in_the_laboratory_eV": 1508, "eV_Å²": {"r²SCAN": 777.0, "ZBL": 785.0}}, "Se on Ca": {"energy_in_the_laboratory_eV": 2970, "eV_Å²": {"r²SCAN": 1530.0, "ZBL": 1550.0}}}}, {"energy_eV": 3000, "area_Å²": {"r²SCAN": 0.567, "LDA": 0.565, "PBE0": 0.567, "ωB97M-V": 0.568, "Hartree–Fock": 0.569, "ZBL": 0.561, "Kr–C": 0.574, "Molière": 0.639}, "formulas'_errors_in_%_of_r²SCAN's_area": {"ZBL": -1.2, "Kr–C": 1.1, "Molière": 12.7}, "nuclear_stopping": {"Ca on Se": {"energy_in_the_laboratory_eV": 4523, "eV_Å²": {"r²SCAN": 1150.0, "ZBL": 1130.0}}, "Se on Ca": {"energy_in_the_laboratory_eV": 8911, "eV_Å²": {"r²SCAN": 2260.0, "ZBL": 2230.0}}}}]}, "electronic_states": {"about": "In r²SCAN. The screening is the energy as a share of the bare nuclei's repulsion. The spin is the excess of electrons with one spin over those with the other, or 2S. Where S² is well over S(S + 1), the determinant mixes several spin states, and its spin needn't be the true ground state's. Other methods' spins are given where their lowest configuration's differs. A dipole is positive if the second atom's end is. The next configuration's energy is over the lowest's, and is given only where one that was run lies within 1 eV. It has to differ in its numbers of σ, π, δ or φ electrons, or of doubly filled orbitals.", "values": [{"distance_Å": 0.25, "screening": 0.191, "electrons": "22 σ, 24 π, 8 δ", "spin": 0, "S²": 0.0, "highest_filled_level_eV": -5.88, "dipole_D": -1.58, "starts_tried": 8}, {"distance_Å": 0.3, "screening": 0.149, "electrons": "22 σ, 24 π, 8 δ", "spin": 0, "S²": 0.0, "highest_filled_level_eV": -5.22, "dipole_D": -2.6, "starts_tried": 8}, {"distance_Å": 0.35, "screening": 0.12, "electrons": "22 σ, 24 π, 8 δ", "spin": 0, "S²": 0.0, "highest_filled_level_eV": -5.14, "dipole_D": -3.09, "starts_tried": 7}, {"distance_Å": 0.4, "screening": 0.0986, "electrons": "22 σ, 24 π, 8 δ", "spin": 0, "S²": 0.0, "highest_filled_level_eV": -5.29, "dipole_D": -3.9, "starts_tried": 7}, {"distance_Å": 0.45, "screening": 0.0794, "electrons": "24 σ, 23 π, 7 δ", "spin": 2, "S²": 2.01, "highest_filled_level_eV": -4.52, "dipole_D": -1.63, "next_configuration_eV": 0.3, "starts_tried": 20}, {"distance_Å": 0.5, "screening": 0.0634, "electrons": "24 σ, 23 π, 7 δ", "spin": 2, "S²": 2.01, "highest_filled_level_eV": -3.95, "dipole_D": -2.4, "next_configuration_eV": 0.63, "starts_tried": 23}, {"distance_Å": 0.6, "screening": 0.0424, "electrons": "24 σ, 23 π, 7 δ", "spin": 2, "S²": 2.01, "highest_filled_level_eV": -3.75, "dipole_D": -2.42, "next_configuration_eV": 0.43, "starts_tried": 20}, {"distance_Å": 0.7, "screening": 0.0303, "electrons": "24 σ, 24 π, 6 δ", "spin": 2, "S²": 2.01, "highest_filled_level_eV": -4.23, "dipole_D": -3.42, "next_configuration_eV": 0.3, "starts_tried": 20}, {"distance_Å": 0.8, "screening": 0.0224, "electrons": "24 σ, 24 π, 6 δ", "spin": 2, "S²": 2.01, "highest_filled_level_eV": -4.2, "dipole_D": -3.1, "next_configuration_eV": 0.87, "starts_tried": 17}, {"distance_Å": 0.9, "screening": 0.0166, "electrons": "24 σ, 24 π, 6 δ", "spin": 2, "S²": 2.0, "highest_filled_level_eV": -2.8, "dipole_D": -2.83, "next_configuration_eV": 0.73, "starts_tried": 17}, {"distance_Å": 1.0, "screening": 0.0122, "electrons": "24 σ, 24 π, 6 δ", "spin": 2, "S²": 2.0, "highest_filled_level_eV": -1.88, "dipole_D": -2.62, "next_configuration_eV": 0.21, "starts_tried": 18}, {"distance_Å": 1.1, "screening": 0.00876, "electrons": "25 σ, 24 π, 5 δ", "spin": 2, "S²": 2.0, "highest_filled_level_eV": -3.03, "dipole_D": -0.43, "next_configuration_eV": 0.84, "starts_tried": 17}, {"distance_Å": 1.2, "screening": 0.00631, "electrons": "25 σ, 24 π, 5 δ", "spin": 2, "S²": 2.0, "highest_filled_level_eV": -2.55, "dipole_D": -0.79, "spin_in_other_methods": {"LDA": 0, "ωB97M-V": 0, "MP2": 0, "CCSD(T)": 0}, "next_configuration_eV": 0.39, "starts_tried": 15}, {"distance_Å": 1.3, "screening": 0.00459, "electrons": "26 σ, 24 π, 4 δ", "spin": 0, "S²": 0.2, "highest_filled_level_eV": -3.14, "dipole_D": 0.46, "spin_in_other_methods": {"Hartree–Fock": 2}, "next_configuration_eV": 0.14, "starts_tried": 13}, {"distance_Å": 1.4, "screening": 0.0033, "electrons": "26 σ, 24 π, 4 δ", "spin": 2, "S²": 2.0, "highest_filled_level_eV": -3.03, "dipole_D": -0.39, "starts_tried": 13}, {"distance_Å": 1.5, "screening": 0.00233, "electrons": "26 σ, 24 π, 4 δ", "spin": 2, "S²": 2.0, "highest_filled_level_eV": -3.12, "dipole_D": -1.52, "next_configuration_eV": 0.06, "starts_tried": 13}, {"distance_Å": 1.6, "screening": 0.00154, "electrons": "26 σ, 24 π, 4 δ", "spin": 0, "S²": 0.0, "highest_filled_level_eV": -3.17, "dipole_D": -2.86, "spin_in_other_methods": {"Hartree–Fock": 2}, "next_configuration_eV": 0.41, "starts_tried": 12}, {"distance_Å": 1.8, "screening": 0.000364, "electrons": "26 σ, 24 π, 4 δ", "spin": 0, "S²": 0.0, "highest_filled_level_eV": -3.75, "dipole_D": -5.81, "starts_tried": 10}, {"distance_Å": 2.0, "screening": -0.00035, "electrons": "26 σ, 24 π, 4 δ", "spin": 0, "S²": 0.0, "highest_filled_level_eV": -4.2, "dipole_D": -7.78, "starts_tried": 10}, {"distance_Å": 2.2, "screening": -0.000741, "electrons": "26 σ, 24 π, 4 δ", "spin": 0, "S²": 0.0, "highest_filled_level_eV": -4.48, "dipole_D": -9.17, "starts_tried": 13}]}, "convergence_with_the_basis": [{"distance_Å": 0.35, "r²SCAN_eV": {"double_zeta": 3387.1, "triple_zeta": 3355.6, "quadruple_zeta": 3352.5}, "triple_over_quadruple_in_%": 0.1}, {"distance_Å": 0.8, "r²SCAN_eV": {"double_zeta": 278.2, "triple_zeta": 274.2, "quadruple_zeta": 273.6}, "triple_over_quadruple_in_%": 0.2}, {"distance_Å": 1.3, "r²SCAN_eV": {"double_zeta": 35.15, "triple_zeta": 34.59, "quadruple_zeta": 34.48}, "triple_over_quadruple_in_%": 0.3}, {"distance_Å": 1.8, "r²SCAN_eV": {"double_zeta": 2.114, "triple_zeta": 1.979, "quadruple_zeta": 1.958}, "triple_over_quadruple_in_%": 1.1}], "against_VASP": {"about": "How close VASP's PAW files can come. These are other runs than those above: r²SCAN without spin and with Fermi smearing of 0.3 eV, for the pair and its atoms, so that both codes treat spin and occupations alike. The values are free energies. VASP had its PBE-made files, a cubic box of 11 Å and the stated cutoff. Its error is against PySCF with all electrons, and includes those of its frozen cores, its overlapping spheres, its cutoff and its box, and that of PySCF's basis. The box's reached 3.5% in tests with Cs, at 3 eV. VASP's error is given as a percentage only where the all-electron repulsion is over 3 eV. A null is a run that didn't converge or finish, as VASP's may not where its spheres overlap far.", "values": [{"distance_Å": 0.9, "all_electrons_eV": 180.8, "VASP_eV": {"Ca_pv and Se at 400 eV": 95.9, "Ca_sv and Se at 400 eV": 127.8, "Ca_sv_GW and Se_sv_GW at 900 eV": 201.0}, "error_in_%": {"Ca_pv and Se at 400 eV": -47.0, "Ca_sv and Se at 400 eV": -29.3, "Ca_sv_GW and Se_sv_GW at 900 eV": 11.1}}, {"distance_Å": 1.0, "all_electrons_eV": 118.9, "VASP_eV": {"Ca_pv and Se at 400 eV": 64.84, "Ca_sv and Se at 400 eV": 85.85, "Ca_sv_GW and Se_sv_GW at 900 eV": 122.3}, "error_in_%": {"Ca_pv and Se at 400 eV": -45.5, "Ca_sv and Se at 400 eV": -27.8, "Ca_sv_GW and Se_sv_GW at 900 eV": 2.9}}, {"distance_Å": 1.1, "all_electrons_eV": 77.93, "VASP_eV": {"Ca_pv and Se at 400 eV": 44.87, "Ca_sv and Se at 400 eV": 58.98, "Ca_sv_GW and Se_sv_GW at 900 eV": 77.15}, "error_in_%": {"Ca_pv and Se at 400 eV": -42.4, "Ca_sv and Se at 400 eV": -24.3, "Ca_sv_GW and Se_sv_GW at 900 eV": -1.0}}, {"distance_Å": 1.2, "all_electrons_eV": 51.29, "VASP_eV": {"Ca_pv and Se at 400 eV": 32.14, "Ca_sv and Se at 400 eV": 41.58, "Ca_sv_GW and Se_sv_GW at 900 eV": 50.42}, "error_in_%": {"Ca_pv and Se at 400 eV": -37.3, "Ca_sv and Se at 400 eV": -18.9, "Ca_sv_GW and Se_sv_GW at 900 eV": -1.7}}, {"distance_Å": 1.3, "all_electrons_eV": 34.19, "VASP_eV": {"Ca_pv and Se at 400 eV": 23.9, "Ca_sv and Se at 400 eV": 29.86, "Ca_sv_GW and Se_sv_GW at 900 eV": 33.85}, "error_in_%": {"Ca_pv and Se at 400 eV": -30.1, "Ca_sv and Se at 400 eV": -12.7, "Ca_sv_GW and Se_sv_GW at 900 eV": -1.0}}, {"distance_Å": 1.4, "all_electrons_eV": 22.94, "VASP_eV": {"Ca_pv and Se at 400 eV": 18.23, "Ca_sv and Se at 400 eV": 21.36, "Ca_sv_GW and Se_sv_GW at 900 eV": 22.87}, "error_in_%": {"Ca_pv and Se at 400 eV": -20.5, "Ca_sv and Se at 400 eV": -6.9, "Ca_sv_GW and Se_sv_GW at 900 eV": -0.3}}, {"distance_Å": 1.5, "all_electrons_eV": 14.98, "VASP_eV": {"Ca_pv and Se at 400 eV": 13.54, "Ca_sv and Se at 400 eV": 14.65, "Ca_sv_GW and Se_sv_GW at 900 eV": 14.97}, "error_in_%": {"Ca_pv and Se at 400 eV": -9.6, "Ca_sv and Se at 400 eV": -2.2, "Ca_sv_GW and Se_sv_GW at 900 eV": -0.1}}, {"distance_Å": 1.6, "all_electrons_eV": 9.149, "VASP_eV": {"Ca_pv and Se at 400 eV": 9.062, "Ca_sv and Se at 400 eV": 9.274, "Ca_sv_GW and Se_sv_GW at 900 eV": 9.131}, "error_in_%": {"Ca_pv and Se at 400 eV": -0.9, "Ca_sv and Se at 400 eV": 1.4, "Ca_sv_GW and Se_sv_GW at 900 eV": -0.2}}, {"distance_Å": 1.8, "all_electrons_eV": 1.804, "VASP_eV": {"Ca_pv and Se at 400 eV": 2.162, "Ca_sv and Se at 400 eV": 1.986, "Ca_sv_GW and Se_sv_GW at 900 eV": 1.776}}, {"distance_Å": 2.0, "all_electrons_eV": -1.875, "VASP_eV": {"Ca_pv and Se at 400 eV": -1.616, "Ca_sv and Se at 400 eV": -1.775, "Ca_sv_GW and Se_sv_GW at 900 eV": -1.895}}, {"distance_Å": 2.2, "all_electrons_eV": -3.482, "VASP_eV": {"Ca_pv and Se at 400 eV": -3.294, "Ca_sv and Se at 400 eV": -3.416, "Ca_sv_GW and Se_sv_GW at 900 eV": -3.491}}]}, "notes_on_the_results": {"doubts": ["At 1.3 Å a coupled-cluster amplitude is over 0.25, so one determinant describes the pair poorly, and MP2 and CCSD(T) are less sure there."]}, "run_times": ["a free atom's levels in PySCF, in r²SCAN and then Hartree–Fock, to choose its frozen core, 2 runs (1 atoms): 3 to 7 s each on 16 vCPUs (AMD EPYC).", "all-electron runs of a free atom in PySCF: a search of its configurations in r²SCAN, and then LDA, PBE0, ωB97M-V, Hartree–Fock, MP2 and CCSD(T), 2 runs (1 atoms): 25 s each on 16 vCPUs (AMD EPYC).", "all-electron runs of the pair at each distance in PySCF: a search of its configurations in r²SCAN, and then LDA, PBE0, ωB97M-V, Hartree–Fock, MP2 and CCSD(T) (2 atoms): 1,800 s on 32 vCPUs (Intel Xeon).", "a search of the pair's configurations, in all-electron Hartree–Fock in PySCF (2 atoms): 1,055 s on 16 vCPUs (AMD EPYC).", "all-electron r²SCAN single points without spin in PySCF, of the pair and its atoms (2 atoms): 64 s on 16 vCPUs (AMD EPYC)."]}